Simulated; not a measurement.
{"formula": "Sc6ZrSn", "space_group": "P4/mmm", "property": "orbital make-up of the electronic states", "method": {"name": "r²SCAN, with Löwdin's projections of the states", "program": "our DFT code", "known_error": "In our tests on 61 crystals, our DFT code and VASP agreed within 0.05 eV on a centre and 1 point on a share nine times in ten, but another choice of orbitals often changes a share by 10 to 60% of itself, and typically moves a centre by 0.1 eV, or by 0.3 for an early metal's d and 0.7 for a metal's p."}, "notes": ["Our DFT code projects the states on free atoms' orbitals, made orthogonal by Löwdin's method, and our own script averages over energy, so counts and shares are approximate.", "A shell's centre is the mean energy of the middle 80% of its filled states, over all its element's atoms, and its marks are the means around their 10% and 90% points. Its count includes its share of the bonds, so a formally empty shell has one too.", "Energies are from the Fermi level, and states are counted down to −17 eV. A shell may have gaps between its marks, so its centre is a mean and needn't be a level. Weight in a distant band can pull a mark far out, and the centre too.", "Densities of states are of both spins, and are converged to about 5%, except beside narrow peaks and in dips. Those at the Fermi level are averaged over about 0.1 eV, so beside a steep edge they take in its tail.", "The rest of the states lies in shells that aren't named, such as most elements' outer s, or in no orbital, as between the atoms. Most metals' empty p shells aren't projected on, so their neighbours' counts and shares take in part of that weight.", "The d shell of Sc is wide enough to take in part of the neighbours' states, so its weight in the filled states and at the Fermi level can be too high.", "These states are calculated without spin–orbit coupling, which would split Sn 5p."], "caution": "The crystal's structure or ground state is in some doubt; see the notes after the results.", "structure": {"cell": {"a": 6.537, "c": 4.468}, "sites": [["Sc", "2e", 0, 0.5, 0.5], ["Sc", "4j", 0.2446, 0.2446, 0], ["Zr", "1b", 0, 0, 0.5], ["Sn", "1d", 0.5, 0.5, 0.5]], "relaxed_in": "r²SCAN", "starting_structure": "a calculated one from the Alexandria database"}, "values": {"filled_shells": {"Sc 3d": {"electrons_per_atom": 1.8, "centre_eV": -1.0, "lower_mark_eV": -2.6, "upper_mark_eV": -0.2}, "Zr 4d": {"electrons_per_atom": 3.3, "centre_eV": -0.86, "lower_mark_eV": -2.0, "upper_mark_eV": -0.2}, "Sn 5s": {"electrons_per_atom": 1.5, "centre_eV": -7.75, "lower_mark_eV": -8.2, "upper_mark_eV": -5.3}, "Sn 5p": {"electrons_per_atom": 3.4, "centre_eV": -2.5, "lower_mark_eV": -4.0, "upper_mark_eV": -1.0}}, "states_at_the_fermi_level_per_eV_per_atom": 0.88, "mean_states_per_eV_per_atom_in_ranges_from_the_fermi_level": {"−1.5 to 0 eV": 1.11, "−0.3 to 0 eV": 1.28, "0 to 0.3 eV": 1.27, "0 to 1.5 eV": 1.28}, "shares_at_the_fermi_level_percent": {"Sc 3d": 69, "Zr 4d": 14, "Sn 5p": 4, "the rest": 13}, "states_at_the_fermi_level_per_eV_per_atom_of_its_element": {"Sc 3d": 0.81, "Zr 4d": 1.02, "Sn 5s": 0.02, "Sn 5p": 0.25}}, "ground_state": {"method": "r²SCAN", "program": "our DFT code", "energy_above_hull_meV_per_atom": 95, "magnetic_order": "antiferromagnetic"}, "notes_on_the_results": {"notes": ["Within 1.5 eV of the Fermi level the density of states, per eV and atom and averaged over about 0.1 eV, is highest (1.58) at −0.50 eV. Within 1.5 eV of the Fermi level it is lowest (0.41) at −0.85 eV.", "The remaining notes are on the crystal's structure and ground state.", "DFT often gives a metal weak moments that the real one lacks, so this one's may not be real.", "In its magnetic order, a distortion strains the crystal by up to 2.5% and shifts atoms by up to 0.03 Å, which is averaged out in the structure that is given."]}, "run_times": {"this_property": ["Our DFT code, r²SCAN single point with density of states, 2 runs (8 atoms, 288 k-points, 1,500-point k-mesh for the density of states, spin-polarised): 1.9 to 2.5 min each on 16 vCPUs (AMD EPYC)."]}}